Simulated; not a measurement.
{"formula": "Nb3CoN", "space_group": "Cmcm", "property": "relaxed structure and formation energy", "method": {"name": "r²SCAN", "program": "dft", "known_error": "On magnetic metals in our tests, it missed measured formation enthalpies by 0.08 eV per atom and volumes by 2% on average. Its competing phases and elements may have used any of our builds. Put on one zero, their energies agreed within 0.13 meV per atom in nine of ten, but about one magnetic run in fifty ended in another state."}, "notes": ["A learned potential took the relaxation's first steps, and DFT finished it. No distortion of lower symmetry was looked for, except any that an order of spins or orbitals brings, so the crystal may be unstable against one.", "The hull is built from a list of measured and predicted phases of these elements, in the same method. Most of those were relaxed by a learned potential and then loosely by DFT, which in a few left the potential's cell as it was.", "In our tests the cohesive energies of 22 transition metals missed by 0.4 eV per atom on average, and a compound carries its elements' errors in proportion.", "The states at the Fermi level are averaged over about 0.1 eV.", "A label such as Nb1 counts that element's sites, in the structure's order.", "The formation energy is relative to bcc Nb, ferromagnetic fcc Co (lower in r²SCAN than its usual form) and N₂ molecules.", "Our list of phases has no other structure of this formula, so none was compared.", "r²SCAN can give a metal moments that are too large, or that the real one lacks, and can choose the wrong order."], "values": {"formation_energy_eV_per_atom": -0.631, "energy_above_hull_meV_per_atom": 52, "cohesive_energy_eV_per_atom": 6.39, "band_gap_eV": 0.0, "states_at_fermi_level_per_eV_per_atom": 0.72, "unenhanced_sommerfeld_coefficient_mJ_per_K2_per_mol_of_atoms": 1.7, "density_g_per_cm3": 8.39, "volume_Å3_per_atom": 13.92, "magnetic_order": "antiferromagnetic", "kind_of_order_is_decided_in_this_method": true, "net_moment_μB_per_formula_unit": 0.0, "dimensions_of_bonding": 3, "is_polar": false, "nearest_neighbours_Å": {"Nb–N": 2.16, "Nb–Co": 2.54}, "neighbours": {"Nb1": "2 N at 2.16 Å (148° apart), 2 Co at 2.54 Å and 10 Nb (4 at 3.04, 4 at 3.10 and 2 at 3.15 Å)", "Nb2": "2 N at 2.18 Å (92° apart), 3 Co (2 at 2.60 and 1 at 2.79 Å) and 10 Nb at 3.02 to 3.24 Å", "Co": "8 Nb (2 at 2.54, 4 at 2.60 and 2 at 2.79 Å)", "N": "6 Nb (2 at 2.16 and 4 at 2.18 Å) [NNb₆ octahedron]"}, "shortest_distances_of_other_pairs_Å": {"Co–Co": 3.15}, "lowest_mixture_of_other_formulas": [{"formula": "Nb2N", "space_group": "P-31m", "share_of_atoms": 0.6, "formation_energy_eV_per_atom": -1.052, "structure_is_from": "the Materials Project"}, {"formula": "NbCo", "space_group": "Pm-3m", "share_of_atoms": 0.4, "formation_energy_eV_per_atom": -0.127, "structure_is_from": "the Materials Project"}], "energy_above_that_mixture_meV_per_atom": 52}, "structure": {"cell": {"a": 3.146, "b": 10.651, "c": 8.308}, "sites": [["Nb", "4c", 0, 0.0566, 0.25], ["Nb", "8f", 0, 0.3649, 0.0552], ["Co", "4c", 0, 0.7444, 0.25], ["N", "4a", 0, 0, 0]], "relaxed_in": "r²SCAN", "before_relaxation": {"source": "a calculated one from the Alexandria database", "space_group": "Cmcm", "cell": {"a": 3.208, "b": 10.44, "c": 8.38}, "sites": [["Nb", "4c", 0, 0.0603, 0.25], ["Nb", "8f", 0, 0.3643, 0.0568], ["Co", "4c", 0, 0.7477, 0.25], ["N", "4a", 0, 0, 0]]}}, "run_times": {"relaxation_and_ground_state": ["The learned potential PET-OMat, first guess at the structure, which DFT may not use (10 atoms): 8 s on 4 vCPUs (Intel Xeon).", "r²SCAN single point, 2 runs (10 atoms): 12 s (80 k-points, spin-polarised) and 20 s (432 k-points, light settings) on 4 vCPUs.", "r²SCAN single point, 19 runs (spin-polarised): from 6 s (10 atoms, 480 k-points, light settings) to 6.5 min (40 atoms, 160 k-points, light settings) on 16 vCPUs, summing to 19 min.", "r²SCAN relaxation, 4 runs (spin-polarised): from 20 s (10 atoms, 288 k-points, 7 steps) to 42 s (20 atoms, 144 k-points, 6 steps) on 16 vCPUs, summing to 2.1 min.", "r²SCAN single point with band energies (20 atoms, 324 k-points, bands at 177 k-points, spin-polarised): 85 s on 16 vCPUs (Intel Xeon).", "Together these used 6.0 vCPU-hours."]}}